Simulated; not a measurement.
{"formula": "SrPtV2O8", "space_group": "P-3m1", "property": "band gap", "method": {"name": "HSE06, without phonons or spin–orbit coupling, but for the values that name the coupling", "program": "dft", "known_error": "We have no test on such crystals, and in our tests on nine compounds of Pd, Pt or Ir without moments, none an oxide, fluoride or chloride, HSE06 missed the measured gap by 0.3 eV on average, either way."}, "notes": ["If this gap lies between the filled and the empty d levels of Pt, excitations within that shell can absorb light far below it.", "HSE06's band edges were sought on its k-mesh, at points where the ground state's bands lie at or near their edges, and where its own levels pointed to a narrower gap. So a place that symmetry doesn't fix is usually taken from those bands, and is only rough.", "The change that spin–orbit coupling makes to the gap is from HSE06 made self-consistent with it.", "Coordinates of k are in the reciprocal axes of the conventional cell."], "values": {"band_gap_eV": 3.41, "gap_type": "indirect", "valence_top_at": "L", "conduction_bottom_at": "near k = (0.22, 0.21, 0.08)", "least_direct_gap_eV": 3.58, "least_direct_gap_at": "near k = (0.31, 0.14, 0.5)", "band_gap_with_spin_orbit_eV": 3.38, "least_direct_gap_with_spin_orbit_eV": 3.51}, "structure": {"cell": {"a": 5.497, "c": 6.803}, "sites": [["Sr", "1a", 0, 0, 0], ["Pt", "1b", 0, 0, 0.5], ["V", "2d", "1/3", "2/3", 0.2453], ["O", "2d", "1/3", "2/3", 0.005], ["O", "6i", 0.1587, 0.8413, 0.3152]], "relaxed_in": "r²SCAN", "starting_structure": "a calculated one from the Alexandria database"}, "ground_state": {"method": "r²SCAN", "program": "dft", "energy_above_hull_meV_per_atom": 51, "band_gap_eV": 2.18, "band_gap_with_spin_orbit_eV": 2.13, "magnetic_order": "none"}, "run_times": {"this_property": ["HSE06 single point with band energies, 2 runs (12 atoms, bands at 3 k-points): 10 s (18 k-points) and 22 s (72 k-points) on 16 vCPUs (AMD EPYC).", "HSE06+SOC single point with band energies (12 atoms, 18 k-points, bands at 3 k-points): 87 s on 16 vCPUs (AMD EPYC).", "Together these used 32 vCPU-minutes."]}}